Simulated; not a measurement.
{"material": "amorphous Al₀.₇Ti₀.₃O₁.₂N₀.₃ on GaN", "family": "amorphous insulators on GaN and silicon carbide", "design": {"channel": "GaN", "host": "Al", "guest": "Ti", "share": 0.3, "nitrogen": 0.2}, "what": "one periodic stack of amorphous Al₀.₇Ti₀.₃O₁.₂N₀.₃ and GaN(0001), with two interfaces", "formula": "Al35Ga120Ti15H18N137O66", "method": "Quenched from the melt with the learned potential PET-MAD, and partly relaxed in r²SCAN with the channel's inner planes held. The barriers use this stack's line-up, HSE06 edges for the channel, and dielectric-dependent PBE0 edges for the vibrating glass. The channel is two mirrored halves, whose backs are capped with hydrogen and face each other across a gap.", "check_against_measurements": {"summary": "Barriers for holes were compared with 18 photoemission values from three groups, mostly of simple oxides on GaN. A change of insulator within one group's values was 0.63 eV off, against 1.03 eV for predicting no change, but among the metal oxides alone it was hardly better than predicting no change. Barriers for electrons failed the same check (1.6 eV off, no better than no change), and oxynitrides, the interface's own dipole and the other properties are unchecked.", "properties": {"barrier for holes": {"bar": "missed, with an error in a change of 0.63 eV, where 0.5 was allowed and predicting no change gives 1.03", "least_change_taken_as_resolved": "0.65 eV"}}, "failed": {"barrier for electrons": "an error in a change of 1.63 eV, against a bar of 0.50 and 1.60 for predicting no change"}}, "known_limit": "Against 12 measured cases on GaN and SiC, ten of this method's conduction edges were within about 0.8 eV, as often high as low. MgO's was about 3 eV too low, and that of an oxide of Al and Ti 1.5 eV too high. So a change in the barrier for electrons between insulators was no better than predicting none.", "caveats": ["By our own rule, a cell is partly crystallised if its cations' strongest Bragg peak is over half a perfect crystal's. Glassy ones have 0.15 to 0.4 of it, and some lie between.", "The hybrid's gaps of these glasses can miss those of real films by about 2 eV either way. Silica's is 9.9 eV against a measured 8.9 (Afanas'ev and Stesmans, 2000), and MgO's barriers on GaN are 2.3 eV for holes and 0.1 for electrons, against a measured 1.2 and 2.8 (Supardan and colleagues, 2019)."], "why_null": "On GaN, this method put the conduction edge about 3 eV too low for MgO, and 1.5 eV too high for an oxide of Al and Ti, so it gives no barrier for electrons for insulators like those.", "against_photoemission": "This very pair wasn't compared. In the check's Al₀.₆₄Ti₀.₃₆O₁.₆₈ on GaN, the insulator's conduction edge over the channel's valence edge is 1.55 eV above one group's measured value, and the barrier for holes is 0.66 eV above one group's measured value. Nitrogen moves the valence edge, and this design may miss by another amount.", "quench_ps": 13.8, "partly_crystallised": false, "strongest_bragg_peak_of_the_cations": 0.265, "barriers_ev": {"electrons": null, "holes": 1.152}, "r2scan_gap_at_one_k_point_ev": 1.687, "largest_force_left_ev_angstrom": 0.089, "structure_from_learned_potential": {"lattice_angstrom": [[9.567, 5.524, 0.0], [-9.567, 5.524, 0.0], [0.0, 0.0, 45.731]], "sites_fractional": [["Ga", 0.999, 0.5055, 0.6114], ["Ga", 0.1657, 0.8362, 0.6124], ["Ga", 0.0011, 0.003, 0.6142], ["Ga", 0.1621, 0.3342, 0.6122], ["Ga", 0.336, 0.6694, 0.6139], ["Ga", 0.3344, 0.1699, 0.6139], ["Ga", 0.4993, 0.5005, 0.6149], ["Ga", 0.6658, 0.834, 0.616], ["Ga", 0.4958, 0.0003, 0.6131], ["Ga", 0.6652, 0.3341, 0.6121], ["Ga", 0.8332, 0.6703, 0.6133], ["Ga", 0.8282, 0.1681, 0.6151], ["N", 0.1695, 0.6692, 0.5992], ["N", 0.3316, 0.0035, 0.5987], ["N", 0.1672, 0.17, 0.5995], ["N", 0.3319, 0.4997, 0.6002], ["N", 0.502, 0.8357, 0.5996], ["N", 0.4981, 0.3364, 0.599], ["N", 0.6646, 0.6679, 0.6006], ["N", 0.832, 0.002, 0.6013], ["N", 0.6639, 0.166, 0.5987], ["N", 0.8315, 0.5032, 0.599], ["N", 0.9986, 0.8367, 0.5988], ["N", 0.996, 0.335, 0.5994], ["Ga", 0.1679, 0.6673, 0.5565], ["Ga", 0.3335, 0.0008, 0.5565], ["Ga", 0.167, 0.1667, 0.5568], ["Ga", 0.3336, 0.5, 0.5571], ["Ga", 0.5009, 0.8338, 0.5571], ["Ga", 0.4992, 0.3337, 0.5567], ["Ga", 0.6661, 0.667, 0.5574], ["Ga", 0.8329, 0.0001, 0.5578], ["Ga", 0.6665, 0.1662, 0.5566], ["Ga", 0.8328, 0.5005, 0.5564], ["Ga", 0.9999, 0.8341, 0.5566], ["Ga", 0.999, 0.3329, 0.5566], ["N", 0.0, 0.5, 0.5427], ["N", 0.1667, 0.8333, 0.5427], ["N", 0.0, 0.0, 0.5427], ["N", 0.1667, 0.3333, 0.5427], ["N", 0.3333, 0.6667, 0.5427], ["N", 0.3333, 0.1667, 0.5427], ["N", 0.5, 0.5, 0.5427], ["N", 0.6667, 0.8333, 0.5427], ["N", 0.5, 0.0, 0.5427], ["N", 0.6667, 0.3333, 0.5427], ["N", 0.8333, 0.6667, 0.5427], ["N", 0.8333, 0.1667, 0.5427], ["Ga", 0.0, 0.5, 0.5], ["Ga", 0.1667, 0.8333, 0.5], ["Ga", 0.0, 0.0, 0.5], ["Ga", 0.1667, 0.3333, 0.5], ["Ga", 0.3333, 0.6667, 0.5], ["Ga", 0.3333, 0.1667, 0.5], ["Ga", 0.5, 0.5, 0.5], ["Ga", 0.6667, 0.8333, 0.5], ["Ga", 0.5, 0.0, 0.5], ["Ga", 0.6667, 0.3333, 0.5], ["Ga", 0.8333, 0.6667, 0.5], ["Ga", 0.8333, 0.1667, 0.5], ["N", 0.1667, 0.6667, 0.486], ["N", 0.3333, 1.0, 0.486], ["N", 0.1667, 0.1667, 0.486], ["N", 0.3333, 0.5, 0.486], ["N", 0.5, 0.8333, 0.486], ["N", 0.5, 0.3333, 0.486], ["N", 0.6667, 0.6667, 0.486], ["N", 0.8333, 1.0, 0.486], ["N", 0.6667, 0.1667, 0.486], ["N", 0.8333, 0.5, 0.486], ["N", 0.0, 0.8333, 0.486], ["N", 1.0, 0.3333, 0.486], ["Ga", 0.1667, 0.6667, 0.4432], ["Ga", 0.3333, 1.0, 0.4432], ["Ga", 0.1667, 0.1667, 0.4432], ["Ga", 0.3333, 0.5, 0.4432], ["Ga", 0.5, 0.8333, 0.4432], ["Ga", 0.5, 0.3333, 0.4432], ["Ga", 0.6667, 0.6667, 0.4432], ["Ga", 0.8333, 1.0, 0.4432], ["Ga", 0.6667, 0.1667, 0.4432], ["Ga", 0.8333, 0.5, 0.4432], ["Ga", 0.0, 0.8333, 0.4432], ["Ga", 1.0, 0.3333, 0.4432], ["N", 0.0, 0.5, 0.4292], ["N", 0.1667, 0.8333, 0.4292], ["N", 0.0, 0.0, 0.4292], ["N", 0.1667, 0.3333, 0.4292], ["N", 0.3333, 0.6667, 0.4292], ["N", 0.3333, 0.1667, 0.4292], ["N", 0.5, 0.5, 0.4292], ["N", 0.6667, 0.8333, 0.4292], ["N", 0.5, 0.0, 0.4292], ["N", 0.6667, 0.3333, 0.4292], ["N", 0.8333, 0.6667, 0.4292], ["N", 0.8333, 0.1667, 0.4292], ["Ga", 0.0, 0.5, 0.3864], ["Ga", 0.1667, 0.8333, 0.3864], ["Ga", 0.0, 0.0, 0.3864], ["Ga", 0.1667, 0.3333, 0.3864], ["Ga", 0.3333, 0.6667, 0.3864], ["Ga", 0.3333, 0.1667, 0.3864], ["Ga", 0.5, 0.5, 0.3864], ["Ga", 0.6667, 0.8333, 0.3864], ["Ga", 0.5, 0.0, 0.3864], ["Ga", 0.6667, 0.3333, 0.3864], ["Ga", 0.8333, 0.6667, 0.3864], ["Ga", 0.8333, 0.1667, 0.3864], ["N", 0.1667, 0.6667, 0.3724], ["N", 0.3333, 1.0, 0.3724], ["N", 0.1667, 0.1667, 0.3724], ["N", 0.3333, 0.5, 0.3724], ["N", 0.5, 0.8333, 0.3724], ["N", 0.5, 0.3333, 0.3724], ["N", 0.6667, 0.6667, 0.3724], ["N", 0.8333, 1.0, 0.3724], ["N", 0.6667, 0.1667, 0.3724], ["N", 0.8333, 0.5, 0.3724], ["N", 0.0, 0.8333, 0.3724], ["N", 1.0, 0.3333, 0.3724], ["H", 0.3333, 1.0, 0.3501], ["H", 0.1667, 0.1667, 0.3501], ["H", 0.3333, 0.5, 0.3501], ["H", 0.5, 0.8333, 0.3501], ["H", 0.6667, 0.6667, 0.3501], ["H", 0.6667, 0.1667, 0.3501], ["H", 0.8333, 0.5, 0.3501], ["H", 0.0, 0.8333, 0.3501], ["H", 1.0, 0.3333, 0.3501], ["Ga", 0.9987, 0.4938, 0.9979], ["Ga", 0.1739, 0.8366, 0.0], ["Ga", 0.0021, 0.0014, 0.9987], ["Ga", 0.1705, 0.3338, 0.9996], ["Ga", 0.3333, 0.6679, 0.0001], ["Ga", 0.3359, 0.1683, 0.9995], ["Ga", 0.4965, 0.4982, 0.0003], ["Ga", 0.6685, 0.83, 0.0034], ["Ga", 0.5115, 0.0015, 0.0016], ["Ga", 0.667, 0.3301, 0.9979], ["Ga", 0.8376, 0.662, 0.9995], ["Ga", 0.8386, 0.1658, 0.9987], ["N", 0.1617, 0.6649, 0.0135], ["N", 0.3417, 0.0033, 0.0137], ["N", 0.1686, 0.1651, 0.0143], ["N", 0.3335, 0.5015, 0.0152], ["N", 0.5022, 0.8313, 0.0157], ["N", 0.502, 0.3328, 0.0132], ["N", 0.6709, 0.6624, 0.0139], ["N", 0.8369, 0.9988, 0.0144], ["N", 0.6736, 0.1688, 0.0141], ["N", 0.8333, 0.496, 0.0134], ["N", 0.0029, 0.833, 0.0122], ["N", 0.0024, 0.3324, 0.0137], ["Ga", 0.1654, 0.6658, 0.0563], ["Ga", 0.3346, 0.0009, 0.0566], ["Ga", 0.167, 0.1668, 0.0565], ["Ga", 0.333, 0.5, 0.057], ["Ga", 0.4995, 0.8326, 0.0576], ["Ga", 0.5006, 0.333, 0.0562], ["Ga", 0.6672, 0.6653, 0.0569], ["Ga", 0.8348, 0.001, 0.0568], ["Ga", 0.6682, 0.1676, 0.0565], ["Ga", 0.8335, 0.4991, 0.0561], ["Ga", 0.0003, 0.8336, 0.056], ["Ga", 0.0005, 0.3336, 0.0562], ["N", 0.0, 0.5, 0.0708], ["N", 0.1667, 0.8333, 0.0708], ["N", 0.0, 0.0, 0.0708], ["N", 0.1667, 0.3333, 0.0708], ["N", 0.3333, 0.6667, 0.0708], ["N", 0.3333, 0.1667, 0.0708], ["N", 0.5, 0.5, 0.0708], ["N", 0.6667, 0.8333, 0.0708], ["N", 0.5, 0.0, 0.0708], ["N", 0.6667, 0.3333, 0.0708], ["N", 0.8333, 0.6667, 0.0708], ["N", 0.8333, 0.1667, 0.0708], ["Ga", 0.0, 0.5, 0.1136], ["Ga", 0.1667, 0.8333, 0.1136], ["Ga", 0.0, 0.0, 0.1136], ["Ga", 0.1667, 0.3333, 0.1136], ["Ga", 0.3333, 0.6667, 0.1136], ["Ga", 0.3333, 0.1667, 0.1136], ["Ga", 0.5, 0.5, 0.1136], ["Ga", 0.6667, 0.8333, 0.1136], ["Ga", 0.5, 0.0, 0.1136], ["Ga", 0.6667, 0.3333, 0.1136], ["Ga", 0.8333, 0.6667, 0.1136], ["Ga", 0.8333, 0.1667, 0.1136], ["N", 0.1667, 0.6667, 0.1276], ["N", 0.3333, 1.0, 0.1276], ["N", 0.1667, 0.1667, 0.1276], ["N", 0.3333, 0.5, 0.1276], ["N", 0.5, 0.8333, 0.1276], ["N", 0.5, 0.3333, 0.1276], ["N", 0.6667, 0.6667, 0.1276], ["N", 0.8333, 1.0, 0.1276], ["N", 0.6667, 0.1667, 0.1276], ["N", 0.8333, 0.5, 0.1276], ["N", 0.0, 0.8333, 0.1276], ["N", 1.0, 0.3333, 0.1276], ["Ga", 0.1667, 0.6667, 0.1704], ["Ga", 0.3333, 1.0, 0.1704], ["Ga", 0.1667, 0.1667, 0.1704], ["Ga", 0.3333, 0.5, 0.1704], ["Ga", 0.5, 0.8333, 0.1704], ["Ga", 0.5, 0.3333, 0.1704], ["Ga", 0.6667, 0.6667, 0.1704], ["Ga", 0.8333, 1.0, 0.1704], ["Ga", 0.6667, 0.1667, 0.1704], ["Ga", 0.8333, 0.5, 0.1704], ["Ga", 0.0, 0.8333, 0.1704], ["Ga", 1.0, 0.3333, 0.1704], ["N", 0.0, 0.5, 0.1844], ["N", 0.1667, 0.8333, 0.1844], ["N", 0.0, 0.0, 0.1844], ["N", 0.1667, 0.3333, 0.1844], ["N", 0.3333, 0.6667, 0.1844], ["N", 0.3333, 0.1667, 0.1844], ["N", 0.5, 0.5, 0.1844], ["N", 0.6667, 0.8333, 0.1844], ["N", 0.5, 0.0, 0.1844], ["N", 0.6667, 0.3333, 0.1844], ["N", 0.8333, 0.6667, 0.1844], ["N", 0.8333, 0.1667, 0.1844], ["Ga", 0.0, 0.5, 0.2272], ["Ga", 0.1667, 0.8333, 0.2272], ["Ga", 0.0, 0.0, 0.2272], ["Ga", 0.1667, 0.3333, 0.2272], ["Ga", 0.3333, 0.6667, 0.2272], ["Ga", 0.3333, 0.1667, 0.2272], ["Ga", 0.5, 0.5, 0.2272], ["Ga", 0.6667, 0.8333, 0.2272], ["Ga", 0.5, 0.0, 0.2272], ["Ga", 0.6667, 0.3333, 0.2272], ["Ga", 0.8333, 0.6667, 0.2272], ["Ga", 0.8333, 0.1667, 0.2272], ["N", 0.1667, 0.6667, 0.2412], ["N", 0.3333, 1.0, 0.2412], ["N", 0.1667, 0.1667, 0.2412], ["N", 0.3333, 0.5, 0.2412], ["N", 0.5, 0.8333, 0.2412], ["N", 0.5, 0.3333, 0.2412], ["N", 0.6667, 0.6667, 0.2412], ["N", 0.8333, 1.0, 0.2412], ["N", 0.6667, 0.1667, 0.2412], ["N", 0.8333, 0.5, 0.2412], ["N", 0.0, 0.8333, 0.2412], ["N", 1.0, 0.3333, 0.2412], ["H", 0.3333, 1.0, 0.2635], ["H", 0.1667, 0.1667, 0.2635], ["H", 0.3333, 0.5, 0.2635], ["H", 0.5, 0.8333, 0.2635], ["H", 0.6667, 0.6667, 0.2635], ["H", 0.6667, 0.1667, 0.2635], ["H", 0.8333, 0.5, 0.2635], ["H", 0.0, 0.8333, 0.2635], ["H", 1.0, 0.3333, 0.2635], ["O", 0.7875, 0.4773, 0.81], ["Al", 0.3066, 0.4234, 0.7376], ["O", 0.4397, 0.7249, 0.8425], ["O", 0.3089, 0.4099, 0.6995], ["O", 0.6849, 0.642, 0.7095], ["O", 0.1809, 0.9706, 0.9055], ["N", 0.4217, 0.4695, 0.8547], ["Al", 0.3255, 0.3149, 0.937], ["Al", 0.6767, 0.8535, 0.7895], ["O", 0.5428, 0.2108, 0.7022], ["Al", 0.5385, 0.6437, 0.8351], ["Al", 0.9674, 0.3016, 0.8729], ["Ti", 0.4773, 0.0056, 0.7833], ["O", 0.9988, 0.5155, 0.653], ["O", 0.1134, 0.0839, 0.8045], ["Al", 0.4816, 0.4945, 0.8939], ["Al", 0.2055, 0.8263, 0.8977], ["Ti", 0.7646, 0.8919, 0.8769], ["O", 0.3515, 0.9169, 0.81], ["O", 0.3024, 0.9801, 0.7082], ["Al", 0.2548, 0.0827, 0.7371], ["O", 0.6366, 0.8251, 0.7513], ["Al", 0.951, 0.6115, 0.7945], ["O", 0.9633, 0.7815, 0.7014], ["O", 0.4363, 0.8791, 0.7515], ["Ti", 0.6404, 0.1497, 0.6735], ["Al", 0.1445, 0.4905, 0.7877], ["Ti", 0.6573, 0.6543, 0.9462], ["O", 0.9532, 0.4643, 0.9579], ["O", 0.113, 0.4759, 0.862], ["Ti", 0.0695, 0.5305, 0.7327], ["O", 0.1557, 0.1821, 0.9147], ["O", 0.9866, 0.3741, 0.7081], ["Ti", 0.1451, 0.0885, 0.88], ["O", 0.3817, 0.8926, 0.91], ["O", 0.6608, 0.8238, 0.6574], ["Al", 0.1758, 0.0141, 0.9435], ["N", 0.1843, 0.3428, 0.9586], ["Al", 0.7831, 0.4327, 0.8492], ["O", 0.322, 0.1707, 0.9579], ["O", 0.6495, 0.4635, 0.7607], ["O", 0.0921, 0.5913, 0.8111], ["Al", 0.9225, 0.5765, 0.9343], ["Al", 0.6896, 0.112, 0.8331], ["O", 0.7983, 0.4344, 0.913], ["Ti", 0.1663, 0.174, 0.6728], ["Al", 0.6889, 0.9776, 0.9457], ["O", 0.33, 0.4687, 0.9116], ["Ti", 0.9471, 0.0755, 0.8305], ["O", 0.9998, 0.6383, 0.7567], ["Al", 0.9935, 0.7781, 0.7383], ["O", 0.6848, 0.8268, 0.9621], ["O", 0.4921, 0.4876, 0.6564], ["Ti", 0.5097, 0.3216, 0.6743], ["O", 0.0239, 0.0263, 0.6544], ["O", 0.5327, 0.0167, 0.8573], ["N", 0.7888, 0.0333, 0.8519], ["O", 0.9729, 0.7725, 0.8106], ["Ti", 0.2643, 0.2572, 0.7945], ["Al", 0.4401, 0.7165, 0.7416], ["O", 0.8241, 0.6432, 0.9567], ["O", 0.8298, 0.9319, 0.7053], ["Al", 0.5176, 0.8464, 0.6741], ["O", 0.8525, 0.7661, 0.76], ["O", 0.4568, 0.7106, 0.7026], ["O", 0.9542, 0.2779, 0.9107], ["O", 0.0662, 0.6862, 0.9136], ["Al", 0.4528, 0.3196, 0.8469], ["O", 0.6365, 0.6418, 0.9074], ["N", 0.6356, 0.314, 0.6526], ["O", 0.616, 0.373, 0.8605], ["Al", 0.8939, 0.7594, 0.8459], ["Ti", 0.6599, 0.6243, 0.7506], ["N", 0.6514, 0.1997, 0.796], ["Ti", 0.8279, 0.2281, 0.7788], ["O", 0.3756, 0.6731, 0.6532], ["Al", 0.4673, 0.0276, 0.7238], ["O", 0.1651, 0.117, 0.7079], ["Al", 0.5604, 0.008, 0.8957], ["N", 0.2372, 0.5533, 0.7512], ["Al", 0.3596, 0.8487, 0.9478], ["Al", 0.3152, 0.9901, 0.6693], ["O", 0.22, 0.8868, 0.9595], ["Al", 0.2323, 0.4181, 0.8492], ["Al", 0.4041, 0.5611, 0.6777], ["O", 0.1091, 0.6563, 0.7046], ["O", 0.9259, 0.611, 0.8564], ["Ti", 0.9859, 0.3511, 0.6691], ["N", 0.9651, 0.9391, 0.8642], ["O", 0.2986, 0.1682, 0.8583], ["O", 0.6154, 0.9616, 0.8038], ["O", 0.8552, 0.6894, 0.6535], ["N", 0.6739, 0.9351, 0.9064], ["N", 0.3187, 0.6791, 0.9596], ["N", 0.3307, 0.1662, 0.657], ["Al", 0.824, 0.2941, 0.9363], ["O", 0.8546, 0.9356, 0.8007], ["O", 0.455, 0.3071, 0.8077], ["Al", 0.616, 0.3151, 0.9208], ["O", 0.0277, 0.0203, 0.958], ["O", 0.4746, 0.343, 0.9123], ["O", 0.7144, 0.7237, 0.8521], ["O", 0.2278, 0.7834, 0.861], ["N", 0.273, 0.2592, 0.7564], ["O", 0.639, 0.1721, 0.9119], ["Al", 0.0249, 0.2024, 0.9395], ["Al", 0.0928, 0.6181, 0.8499], ["N", 0.1663, 0.835, 0.6535], ["N", 0.8214, 0.2002, 0.6565], ["Ti", 0.7972, 0.784, 0.6848], ["O", 0.5306, 0.9717, 0.9613], ["O", 0.9164, 0.2037, 0.8092], ["O", 0.8084, 0.111, 0.7511], ["O", 0.2189, 0.4053, 0.8088], ["O", 0.1317, 0.3223, 0.6539], ["N", 0.4808, 0.9874, 0.6549], ["O", 0.1121, 0.9376, 0.756], ["O", 0.4201, 0.1004, 0.7557], ["O", 0.6645, 0.3057, 0.9582], ["O", 0.4695, 0.566, 0.748], ["Ti", 0.0234, 0.6949, 0.6722], ["Al", 0.3104, 0.526, 0.9463], ["O", 0.8206, 0.2937, 0.8536], ["Al", 0.7244, 0.9735, 0.7262], ["N", 0.6044, 0.0036, 0.7037], ["Al", 0.3972, 0.856, 0.8415], ["Al", 0.6243, 0.3536, 0.791], ["O", 0.5996, 0.6765, 0.7989], ["O", 0.0864, 0.237, 0.8584], ["Al", 0.992, 0.9116, 0.7858], ["N", 0.8412, 0.1494, 0.9572], ["N", 0.4835, 0.5118, 0.9589], ["O", 0.9749, 0.4043, 0.7696]]}, "structure_after_r2scan": {"lattice_angstrom": [[9.567, 5.524, 0.0], [-9.567, 5.524, 0.0], [0.0, 0.0, 45.731]], "sites_fractional": [["Ga", 0.9973, 0.5039, 0.6113], ["Ga", 0.1632, 0.8337, 0.6124], ["Ga", 0.9997, 0.0018, 0.6143], ["Ga", 0.16, 0.3325, 0.6122], ["Ga", 0.3342, 0.6669, 0.6137], ["Ga", 0.3319, 0.1679, 0.614], ["Ga", 0.4968, 0.498, 0.6151], ["Ga", 0.6638, 0.8318, 0.6161], ["Ga", 0.4937, 0.9978, 0.6131], ["Ga", 0.6631, 0.3322, 0.6123], ["Ga", 0.8312, 0.6687, 0.6134], ["Ga", 0.8261, 0.1666, 0.6152], ["N", 0.1678, 0.6673, 0.5992], ["N", 0.3296, 0.0015, 0.5988], ["N", 0.1655, 0.1687, 0.5995], ["N", 0.3302, 0.4975, 0.6001], ["N", 0.5004, 0.8335, 0.5996], ["N", 0.4962, 0.3344, 0.5991], ["N", 0.6623, 0.6657, 0.6008], ["N", 0.8303, 0.0004, 0.6014], ["N", 0.662, 0.1644, 0.5988], ["N", 0.8297, 0.5015, 0.5991], ["N", 0.9966, 0.8352, 0.5989], ["N", 0.994, 0.3335, 0.5994], ["Ga", 0.1677, 0.6672, 0.5566], ["Ga", 0.3333, 0.0007, 0.5566], ["Ga", 0.1669, 0.1666, 0.5569], ["Ga", 0.3334, 0.4997, 0.5571], ["Ga", 0.5008, 0.8337, 0.5571], ["Ga", 0.499, 0.3335, 0.5568], ["Ga", 0.6658, 0.6667, 0.5575], ["Ga", 0.8326, 0.9999, 0.5579], ["Ga", 0.6662, 0.166, 0.5567], ["Ga", 0.8324, 0.5003, 0.5565], ["Ga", 0.9996, 0.8339, 0.5567], ["Ga", 0.9987, 0.3328, 0.5566], ["N", 0.0, 0.5, 0.5427], ["N", 0.1667, 0.8333, 0.5427], ["N", 0.0, 0.0, 0.5427], ["N", 0.1667, 0.3333, 0.5427], ["N", 0.3333, 0.6667, 0.5427], ["N", 0.3333, 0.1667, 0.5427], ["N", 0.5, 0.5, 0.5427], ["N", 0.6667, 0.8333, 0.5427], ["N", 0.5, 0.0, 0.5427], ["N", 0.6667, 0.3333, 0.5427], ["N", 0.8333, 0.6667, 0.5427], ["N", 0.8333, 0.1667, 0.5427], ["Ga", 0.0, 0.5, 0.5], ["Ga", 0.1667, 0.8333, 0.5], ["Ga", 0.0, 0.0, 0.5], ["Ga", 0.1667, 0.3333, 0.5], ["Ga", 0.3333, 0.6667, 0.5], ["Ga", 0.3333, 0.1667, 0.5], ["Ga", 0.5, 0.5, 0.5], ["Ga", 0.6667, 0.8333, 0.5], ["Ga", 0.5, 0.0, 0.5], ["Ga", 0.6667, 0.3333, 0.5], ["Ga", 0.8333, 0.6667, 0.5], ["Ga", 0.8333, 0.1667, 0.5], ["N", 0.1667, 0.6667, 0.486], ["N", 0.3333, 1.0, 0.486], ["N", 0.1667, 0.1667, 0.486], ["N", 0.3333, 0.5, 0.486], ["N", 0.5, 0.8333, 0.486], ["N", 0.5, 0.3333, 0.486], ["N", 0.6667, 0.6667, 0.486], ["N", 0.8333, 1.0, 0.486], ["N", 0.6667, 0.1667, 0.486], ["N", 0.8333, 0.5, 0.486], ["N", 0.0, 0.8333, 0.486], ["N", 1.0, 0.3333, 0.486], ["Ga", 0.1667, 0.6667, 0.4432], ["Ga", 0.3333, 1.0, 0.4432], ["Ga", 0.1667, 0.1667, 0.4432], ["Ga", 0.3333, 0.5, 0.4432], ["Ga", 0.5, 0.8333, 0.4432], ["Ga", 0.5, 0.3333, 0.4432], ["Ga", 0.6667, 0.6667, 0.4432], ["Ga", 0.8333, 1.0, 0.4432], ["Ga", 0.6667, 0.1667, 0.4432], ["Ga", 0.8333, 0.5, 0.4432], ["Ga", 0.0, 0.8333, 0.4432], ["Ga", 1.0, 0.3333, 0.4432], ["N", 0.0, 0.5, 0.4292], ["N", 0.1667, 0.8333, 0.4292], ["N", 0.0, 0.0, 0.4292], ["N", 0.1667, 0.3333, 0.4292], ["N", 0.3333, 0.6667, 0.4292], ["N", 0.3333, 0.1667, 0.4292], ["N", 0.5, 0.5, 0.4292], ["N", 0.6667, 0.8333, 0.4292], ["N", 0.5, 0.0, 0.4292], ["N", 0.6667, 0.3333, 0.4292], ["N", 0.8333, 0.6667, 0.4292], ["N", 0.8333, 0.1667, 0.4292], ["Ga", 0.0, 0.5, 0.3864], ["Ga", 0.1667, 0.8333, 0.3864], ["Ga", 0.0, 0.0, 0.3864], ["Ga", 0.1667, 0.3333, 0.3864], ["Ga", 0.3333, 0.6667, 0.3864], ["Ga", 0.3333, 0.1667, 0.3864], ["Ga", 0.5, 0.5, 0.3864], ["Ga", 0.6667, 0.8333, 0.3864], ["Ga", 0.5, 0.0, 0.3864], ["Ga", 0.6667, 0.3333, 0.3864], ["Ga", 0.8333, 0.6667, 0.3864], ["Ga", 0.8333, 0.1667, 0.3864], ["N", 0.1667, 0.6667, 0.3724], ["N", 0.3333, 1.0, 0.3724], ["N", 0.1667, 0.1667, 0.3724], ["N", 0.3333, 0.5, 0.3724], ["N", 0.5, 0.8333, 0.3724], ["N", 0.5, 0.3333, 0.3724], ["N", 0.6667, 0.6667, 0.3724], ["N", 0.8333, 1.0, 0.3724], ["N", 0.6667, 0.1667, 0.3724], ["N", 0.8333, 0.5, 0.3724], ["N", 0.0, 0.8333, 0.3724], ["N", 1.0, 0.3333, 0.3724], ["H", 0.3333, 1.0, 0.3501], ["H", 0.1667, 0.1667, 0.3501], ["H", 0.3333, 0.5, 0.3501], ["H", 0.5, 0.8333, 0.3501], ["H", 0.6667, 0.6667, 0.3501], ["H", 0.6667, 0.1667, 0.3501], ["H", 0.8333, 0.5, 0.3501], ["H", 0.0, 0.8333, 0.3501], ["H", 1.0, 0.3333, 0.3501], ["Ga", 0.9978, 0.495, 0.9979], ["Ga", 0.1746, 0.8362, 0.0005], ["Ga", 0.0026, 0.9981, 0.999], ["Ga", 0.1702, 0.3336, 0.9997], ["Ga", 0.3339, 0.6682, 0.0001], ["Ga", 0.3348, 0.1688, 0.9992], ["Ga", 0.4987, 0.5008, 0.0004], ["Ga", 0.6695, 0.8321, 0.0034], ["Ga", 0.5116, 0.0025, 0.0015], ["Ga", 0.6665, 0.3303, 0.9981], ["Ga", 0.8378, 0.6633, 0.9999], ["Ga", 0.8402, 0.1672, 0.9986], ["N", 0.1626, 0.6645, 0.0135], ["N", 0.3423, 0.0049, 0.0136], ["N", 0.1684, 0.165, 0.0142], ["N", 0.3343, 0.5017, 0.0151], ["N", 0.5028, 0.8324, 0.0156], ["N", 0.5015, 0.3333, 0.0129], ["N", 0.6721, 0.665, 0.0142], ["N", 0.8385, 0.0003, 0.0142], ["N", 0.6744, 0.1694, 0.014], ["N", 0.8325, 0.4963, 0.0134], ["N", 0.0039, 0.8308, 0.0132], ["N", 0.003, 0.3341, 0.0136], ["Ga", 0.1653, 0.6656, 0.0563], ["Ga", 0.3348, 0.0013, 0.0566], ["Ga", 0.1669, 0.1668, 0.0565], ["Ga", 0.333, 0.5001, 0.0569], ["Ga", 0.4996, 0.8328, 0.0576], ["Ga", 0.5003, 0.333, 0.0561], ["Ga", 0.6674, 0.6658, 0.057], ["Ga", 0.835, 0.0013, 0.0568], ["Ga", 0.6684, 0.1676, 0.0565], ["Ga", 0.8333, 0.4992, 0.0562], ["Ga", 0.0003, 0.8331, 0.0564], ["Ga", 0.0005, 0.3338, 0.0562], ["N", 0.0, 0.5, 0.0708], ["N", 0.1667, 0.8333, 0.0708], ["N", 0.0, 0.0, 0.0708], ["N", 0.1667, 0.3333, 0.0708], ["N", 0.3333, 0.6667, 0.0708], ["N", 0.3333, 0.1667, 0.0708], ["N", 0.5, 0.5, 0.0708], ["N", 0.6667, 0.8333, 0.0708], ["N", 0.5, 0.0, 0.0708], ["N", 0.6667, 0.3333, 0.0708], ["N", 0.8333, 0.6667, 0.0708], ["N", 0.8333, 0.1667, 0.0708], ["Ga", 0.0, 0.5, 0.1136], ["Ga", 0.1667, 0.8333, 0.1136], ["Ga", 0.0, 0.0, 0.1136], ["Ga", 0.1667, 0.3333, 0.1136], ["Ga", 0.3333, 0.6667, 0.1136], ["Ga", 0.3333, 0.1667, 0.1136], ["Ga", 0.5, 0.5, 0.1136], ["Ga", 0.6667, 0.8333, 0.1136], ["Ga", 0.5, 0.0, 0.1136], ["Ga", 0.6667, 0.3333, 0.1136], ["Ga", 0.8333, 0.6667, 0.1136], ["Ga", 0.8333, 0.1667, 0.1136], ["N", 0.1667, 0.6667, 0.1276], ["N", 0.3333, 1.0, 0.1276], ["N", 0.1667, 0.1667, 0.1276], ["N", 0.3333, 0.5, 0.1276], ["N", 0.5, 0.8333, 0.1276], ["N", 0.5, 0.3333, 0.1276], ["N", 0.6667, 0.6667, 0.1276], ["N", 0.8333, 1.0, 0.1276], ["N", 0.6667, 0.1667, 0.1276], ["N", 0.8333, 0.5, 0.1276], ["N", 0.0, 0.8333, 0.1276], ["N", 1.0, 0.3333, 0.1276], ["Ga", 0.1667, 0.6667, 0.1704], ["Ga", 0.3333, 1.0, 0.1704], ["Ga", 0.1667, 0.1667, 0.1704], ["Ga", 0.3333, 0.5, 0.1704], ["Ga", 0.5, 0.8333, 0.1704], ["Ga", 0.5, 0.3333, 0.1704], ["Ga", 0.6667, 0.6667, 0.1704], ["Ga", 0.8333, 1.0, 0.1704], ["Ga", 0.6667, 0.1667, 0.1704], ["Ga", 0.8333, 0.5, 0.1704], ["Ga", 0.0, 0.8333, 0.1704], ["Ga", 1.0, 0.3333, 0.1704], ["N", 0.0, 0.5, 0.1844], ["N", 0.1667, 0.8333, 0.1844], ["N", 0.0, 0.0, 0.1844], ["N", 0.1667, 0.3333, 0.1844], ["N", 0.3333, 0.6667, 0.1844], ["N", 0.3333, 0.1667, 0.1844], ["N", 0.5, 0.5, 0.1844], ["N", 0.6667, 0.8333, 0.1844], ["N", 0.5, 0.0, 0.1844], ["N", 0.6667, 0.3333, 0.1844], ["N", 0.8333, 0.6667, 0.1844], ["N", 0.8333, 0.1667, 0.1844], ["Ga", 0.0, 0.5, 0.2272], ["Ga", 0.1667, 0.8333, 0.2272], ["Ga", 0.0, 0.0, 0.2272], ["Ga", 0.1667, 0.3333, 0.2272], ["Ga", 0.3333, 0.6667, 0.2272], ["Ga", 0.3333, 0.1667, 0.2272], ["Ga", 0.5, 0.5, 0.2272], ["Ga", 0.6667, 0.8333, 0.2272], ["Ga", 0.5, 0.0, 0.2272], ["Ga", 0.6667, 0.3333, 0.2272], ["Ga", 0.8333, 0.6667, 0.2272], ["Ga", 0.8333, 0.1667, 0.2272], ["N", 0.1667, 0.6667, 0.2412], ["N", 0.3333, 1.0, 0.2412], ["N", 0.1667, 0.1667, 0.2412], ["N", 0.3333, 0.5, 0.2412], ["N", 0.5, 0.8333, 0.2412], ["N", 0.5, 0.3333, 0.2412], ["N", 0.6667, 0.6667, 0.2412], ["N", 0.8333, 1.0, 0.2412], ["N", 0.6667, 0.1667, 0.2412], ["N", 0.8333, 0.5, 0.2412], ["N", 0.0, 0.8333, 0.2412], ["N", 1.0, 0.3333, 0.2412], ["H", 0.3333, 1.0, 0.2635], ["H", 0.1667, 0.1667, 0.2635], ["H", 0.3333, 0.5, 0.2635], ["H", 0.5, 0.8333, 0.2635], ["H", 0.6667, 0.6667, 0.2635], ["H", 0.6667, 0.1667, 0.2635], ["H", 0.8333, 0.5, 0.2635], ["H", 0.0, 0.8333, 0.2635], ["H", 1.0, 0.3333, 0.2635], ["O", 0.7801, 0.4725, 0.8099], ["Al", 0.2966, 0.4174, 0.7377], ["O", 0.4362, 0.7239, 0.8423], ["O", 0.2988, 0.4034, 0.6995], ["O", 0.6747, 0.6347, 0.7097], ["O", 0.1808, 0.974, 0.9059], ["N", 0.4139, 0.4662, 0.8547], ["Al", 0.3086, 0.3033, 0.9353], ["Al", 0.6679, 0.8488, 0.7895], ["O", 0.5367, 0.2031, 0.7021], ["Al", 0.5324, 0.6398, 0.835], ["Al", 0.9645, 0.3093, 0.8725], ["Ti", 0.4683, 0.9996, 0.7834], ["O", 0.9943, 0.5126, 0.6528], ["O", 0.1016, 0.0789, 0.8045], ["Al", 0.4765, 0.4926, 0.894], ["Al", 0.2039, 0.828, 0.8978], ["Ti", 0.7555, 0.8848, 0.8775], ["O", 0.3434, 0.9135, 0.8104], ["O", 0.2952, 0.9733, 0.708], ["Al", 0.2466, 0.0752, 0.7373], ["O", 0.6278, 0.8184, 0.7512], ["Al", 0.9429, 0.6077, 0.7946], ["O", 0.9548, 0.7746, 0.7016], ["O", 0.4263, 0.8719, 0.7512], ["Ti", 0.6355, 0.1427, 0.6741], ["Al", 0.1375, 0.4882, 0.7878], ["Ti", 0.6594, 0.6612, 0.9458], ["O", 0.9492, 0.467, 0.9579], ["O", 0.1113, 0.4792, 0.8616], ["Ti", 0.0604, 0.5249, 0.7329], ["O", 0.136, 0.1804, 0.9145], ["O", 0.9788, 0.3676, 0.7083], ["Ti", 0.1341, 0.084, 0.8808], ["O", 0.3804, 0.8935, 0.9098], ["O", 0.6552, 0.8185, 0.6574], ["Al", 0.1732, 0.0016, 0.9448], ["N", 0.1846, 0.3456, 0.9587], ["Al", 0.7756, 0.429, 0.8491], ["O", 0.3142, 0.1673, 0.9572], ["O", 0.6392, 0.4587, 0.761], ["O", 0.0859, 0.5902, 0.8108], ["Al", 0.9184, 0.5796, 0.9343], ["Al", 0.6892, 0.1083, 0.8318], ["O", 0.7897, 0.4386, 0.9135], ["Ti", 0.1647, 0.1732, 0.6731], ["Al", 0.6918, 0.9824, 0.9455], ["O", 0.3251, 0.4639, 0.912], ["Ti", 0.9379, 0.0683, 0.8308], ["O", 0.9882, 0.6304, 0.7566], ["Al", 0.9835, 0.7714, 0.7386], ["O", 0.6871, 0.8321, 0.9622], ["O", 0.4845, 0.4795, 0.6567], ["Ti", 0.507, 0.3172, 0.6746], ["O", 0.0241, 0.0278, 0.6542], ["O", 0.5313, 0.0171, 0.857], ["N", 0.7742, 0.0156, 0.8511], ["O", 0.9647, 0.7683, 0.8106], ["Ti", 0.2548, 0.2521, 0.7947], ["Al", 0.4306, 0.7102, 0.7415], ["O", 0.8216, 0.6449, 0.9571], ["O", 0.8221, 0.925, 0.7055], ["Al", 0.51, 0.8391, 0.6741], ["O", 0.8433, 0.7607, 0.76], ["O", 0.4483, 0.7037, 0.7026], ["O", 0.9503, 0.2941, 0.9102], ["O", 0.0607, 0.6907, 0.9133], ["Al", 0.4435, 0.3151, 0.8471], ["O", 0.6301, 0.6435, 0.9069], ["N", 0.632, 0.3101, 0.6527], ["O", 0.6077, 0.3687, 0.86], ["Al", 0.8863, 0.7534, 0.8459], ["Ti", 0.6499, 0.6197, 0.7511], ["N", 0.6402, 0.1947, 0.7954], ["Ti", 0.8165, 0.2239, 0.7783], ["O", 0.3709, 0.6676, 0.653], ["Al", 0.4583, 0.0193, 0.724], ["O", 0.1606, 0.1122, 0.708], ["Al", 0.5587, 0.011, 0.8954], ["N", 0.2292, 0.5491, 0.7512], ["Al", 0.364, 0.8486, 0.9477], ["Al", 0.3104, 0.9863, 0.6694], ["O", 0.225, 0.8826, 0.96], ["Al", 0.2249, 0.4143, 0.849], ["Al", 0.3968, 0.5546, 0.6779], ["O", 0.1012, 0.6505, 0.7048], ["O", 0.9204, 0.6071, 0.8562], ["Ti", 0.9828, 0.35, 0.6693], ["N", 0.9589, 0.9352, 0.8641], ["O", 0.286, 0.1672, 0.8584], ["O", 0.6037, 0.9549, 0.8032], ["O", 0.8497, 0.6835, 0.6537], ["N", 0.6716, 0.9371, 0.9065], ["N", 0.3237, 0.6799, 0.9595], ["N", 0.3282, 0.1629, 0.657], ["Al", 0.8153, 0.2987, 0.9366], ["O", 0.8457, 0.9316, 0.8001], ["O", 0.4453, 0.3025, 0.8079], ["Al", 0.6085, 0.3146, 0.9211], ["O", 0.0228, 0.9897, 0.9594], ["O", 0.4655, 0.3388, 0.9122], ["O", 0.7081, 0.7162, 0.8518], ["O", 0.2248, 0.7841, 0.8612], ["N", 0.2633, 0.2535, 0.7568], ["O", 0.6357, 0.175, 0.9117], ["Al", 0.0236, 0.2283, 0.9375], ["Al", 0.0895, 0.6201, 0.8496], ["N", 0.1614, 0.8317, 0.6534], ["N", 0.8175, 0.1984, 0.6566], ["Ti", 0.788, 0.776, 0.6853], ["O", 0.5334, 0.9745, 0.9611], ["O", 0.8863, 0.1881, 0.8104], ["O", 0.7966, 0.1055, 0.7507], ["O", 0.208, 0.399, 0.8087], ["O", 0.1271, 0.3207, 0.6537], ["N", 0.4765, 0.9825, 0.6548], ["O", 0.1026, 0.9313, 0.756], ["O", 0.4105, 0.0939, 0.7554], ["O", 0.6602, 0.3041, 0.9583], ["O", 0.4597, 0.5595, 0.7479], ["Ti", 0.0182, 0.6922, 0.6724], ["Al", 0.3191, 0.528, 0.9469], ["O", 0.8151, 0.2918, 0.8536], ["Al", 0.716, 0.9666, 0.7263], ["N", 0.595, 0.9952, 0.7036], ["Al", 0.3948, 0.8558, 0.8416], ["Al", 0.6145, 0.3497, 0.7913], ["O", 0.5905, 0.6713, 0.7986], ["O", 0.0731, 0.2356, 0.8582], ["Al", 0.9825, 0.9067, 0.7858], ["N", 0.8433, 0.1562, 0.9566], ["N", 0.4904, 0.5217, 0.9592], ["O", 0.9694, 0.3979, 0.77]]}, "definitions": "The barrier for holes is the channel's valence edge less the insulator's, and that for electrons is the insulator's conduction edge less the channel's. By our own rule, the glass's valence edge passes over one filled level for every 20 anions, which in oxides usually puts it 0.2 to 0.7 eV under the highest, and with nitrogen can put it further. Its conduction edge passes over up to as many empty levels that are spread over fewer than ten atoms.", "run_times": ["r²SCAN and HSE06 on the channel's crystal (4 atoms): 11 s on 16 vCPUs (Intel Xeon).", "melt, quench and vibrations of the glass with PET-MAD, 6 runs (125 atoms): 2,879 to 2,995 s each on 4 vCPUs (AMD EPYC).", "r²SCAN relaxation of the glass in the DFT code, 6 runs (125 atoms): 216 to 622 s each on 16 vCPUs (Intel Xeon).", "levels of the glass in the DFT code, once with HSE06 and twice with dielectric-dependent PBE0, 6 runs (125 atoms): 297 to 568 s each on 16 vCPUs (Intel Xeon).", "melt and quench of the insulator on the channel with PET-MAD, 10 runs (301 atoms): 1,548 to 1,839 s each on 16 vCPUs (AMD EPYC).", "r²SCAN relaxation of the stack in the DFT code, 10 runs (391 atoms): 313 to 808 s each on 16 vCPUs (Intel Xeon)."]}